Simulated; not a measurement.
{"formula": "VCoRhGa", "space_group": "F-43m", "property": "magnetic ground state among collinear orders", "method": {"name": "r²SCAN", "program": "dft", "known_error": "On metals of V to Ni other than oxides and halides in our tests, it told rightly whether a magnet has a net moment or is an antiferromagnet in 82 of 96, made strong magnets' net moments 14% too large on average, and gave moments to 13 of 22 that have no magnetic order. Its competing phases and elements may have used any of our builds. Put on one zero, their energies agreed within 0.13 meV per atom in nine of ten, but about one magnetic run in fifty ended in another state."}, "notes": ["The moments are spins alone, and a site's is that within a sphere whose radius is about 0.4 of its atom's shortest bond.", "The polarisation is averaged over about 0.1 eV.", "r²SCAN puts the magnetic metals Cr, Fe and Co too low in energy beside many of their compounds, so one that has been made can seem unstable, most of all where that element is among its competing phases.", "In our tests r²SCAN made most magnetic metals' net moments too large, a few by over half. A weak moment can be several times too large, and even a large one may not be real."], "caution": "Some of these results are doubtful; see the notes after them.", "structure": {"cell": {"a": 5.903}, "sites": [["V", "4a", 0, 0, 0], ["Co", "4c", 0.25, 0.25, 0.25], ["Rh", "4d", 0.75, 0.75, 0.75], ["Ga", "4b", 0.5, 0.5, 0.5]], "relaxed_in": "r²SCAN", "starting_structure": "a calculated one from the Alexandria database"}, "values": {"magnetic_order": "ferromagnetic", "kind_of_order_is_decided_in_this_method": true, "net_moment_μB_per_formula_unit": 2.0, "magnetisation_T": 0.45, "site_moments_μB": {"V": 0.42, "Co": 1.57, "Rh": 0.13}, "spin_polarisation_at_fermi_level_percent": 99, "whole_band_gap_of_the_insulating_spin_eV": 0.42, "list_of_orders": [{"order": "parallel spins", "energy_meV_per_magnetic_atom": 0}, {"order": "spins opposed in all of the Co–Co pairs at 4.17 Å and none at 4.19 Å", "energy_meV_per_magnetic_atom": 47}, {"order": "spins opposed in half of the Co–Co pairs at 4.17 Å and all at 4.19 Å", "energy_meV_per_magnetic_atom": 49}, {"order": "spins opposed in half of the Co–Co pairs at 4.17 Å and half at 4.19 Å", "energy_meV_per_magnetic_atom": 57}]}, "ground_state": {"method": "r²SCAN", "program": "dft", "energy_above_hull_meV_per_atom": 12}, "notes_on_the_results": {"notes": ["By their coarse meshes of k-points, the list's energies can be several meV off.", "The crystal's relaxation moved far from the starting structure.", "The crystal's relaxation began in space group I-4m2 with 4 atoms in the primitive cell, and ended within 0.03 Å of the higher symmetry of space group F-43m.", "This is the lowest state found from 15 collinear starts. The list's distances and energies, per Co, are from rougher runs with fewer k-points, on one structure close to the final one. With the two compared states relaxed and with the full k-points, the best other state lies 48 meV per Co higher.", "It is a half-metal, with its gap in the minority spin."]}}